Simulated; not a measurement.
{"formula": "MgNiAl", "space_group": "Imma", "property": "plasma frequency and Fermi velocity", "method": {"name": "r²SCAN", "program": "The DFT code and BoltzTraP2 26.3.1", "known_error": "In our tests on 28 metals, its plasma frequencies missed the measured ones by 13% in the median and were mostly too high, most of all in the magnets Fe and FeSn, at 1.7 and 2.6 times the measured."}, "notes": ["BoltzTraP2 interpolated the bands from 1000 irreducible k-points. The sums over the Fermi surface are at 300 K, without spin–orbit coupling. The plasma frequency is Drude's, unscreened. All electrons are taken to have one mean free path λ, which isn't calculated. Correlations that make electrons heavier are left out."], "values": {"plasma_frequency_eV": 4.84, "rms_fermi_velocity_1e5_m_per_s": 6.54, "resistivity_times_mean_free_path_1e-16_ohm_m2": 14.8, "lowest_plasma_frequency_eV": 3.76, "highest_plasma_frequency_eV": 6.08, "resistivity_times_mean_free_path_along_best_axis_1e-16_ohm_m2": 9.85, "resistivity_times_mean_free_path_along_worst_axis_1e-16_ohm_m2": 24.0}, "structure": {"cell": {"a": 5.089, "b": 5.124, "c": 6.738}, "sites": [["Mg", "4e", 0, 0.25, 0.6115], ["Ni", "4c", 0.25, 0.25, 0.25], ["Al", "4a", 0, 0, 0]], "relaxed_in": "r²SCAN", "starting_structure": "a calculated one from the Alexandria database"}, "ground_state": {"method": "r²SCAN", "program": "dft", "energy_above_hull_meV_per_atom": 75, "magnetic_order": "none"}, "notes_on_the_results": {"notes": ["The plasma frequency is 6.08 eV along c, 4.37 along b and 3.76 along a, with a root mean square of 4.84. On their own k-mesh, these sums have 0.31 states per eV and atom at the Fermi level.", "The resistivity times λ is 9.85 × 10⁻¹⁶ Ω m² along c, 16.8 along b and 24.0 along a, with a harmonic mean of 14.8."]}, "run_times": {"this_property": ["r²SCAN single point with band energies, 4 runs (6 atoms, 8×8×8 k-mesh): from 11 s (bands at 320 k-points) to 16 s (bands at 343 k-points) on 4 vCPUs (Intel Xeon), summing to 56 s.", "r²SCAN single point with band energies (6 atoms, 8×8×8 k-mesh, bands at 1,000 k-points): 9 s on 16 vCPUs (Intel Xeon).", "BoltzTraP2, band interpolation and Boltzmann transport, 3 runs (6 atoms, 4 bands): from 8 s (171 irreducible k-points) to 11 s (1,000 irreducible k-points) on 4 vCPUs (AMD EPYC), summing to 30 s.", "Together these used 8.1 vCPU-minutes."]}}